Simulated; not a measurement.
{"formula": "LiOsO3", "space_group": "R-3c", "property": "lattice thermal conductivity", "of": {"temperature_K": 300}, "method": {"name": "harmonic phonons by finite displacements in r²SCAN", "program": "Our DFT code for the forces and phonopy 4.13 for the interpolation, with our own scripts for the force constants and sums", "known_error": "In our tests of r²SCAN, 11 of 136 crystals with a measured structure had an imaginary mode, and in 7 crystals whose lowest mode was at 20i to 73i cm⁻¹, VASP's lay within 9 cm⁻¹ of it."}, "notes": ["The values leave out spin–orbit coupling.", "The remaining notes are on the crystal's structure and ground state.", "A real form can lie above another if it is made at high pressure or temperature. DFT can also misrank two forms, as r²SCAN puts rutile above anatase, and hcp Co above bcc.", "With spin–orbit coupling a gap in r²SCAN is usually too narrow, so it needn't be nearer the real one than the gap without.", "The magnetic orders were compared without spin–orbit coupling, which is strong on Os, and can change which is lowest.", "r²SCAN can choose the wrong magnetic order, or give one to a crystal that really has none."], "caution": "Some of these results are doubtful; see the notes after them.", "structure": {"cell": {"a": 5.1, "c": 13.145}, "sites": [["Li", "6a", 0, 0, 0.25], ["Os", "6b", 0, 0, 0], ["O", "18e", 0.3744, 0, 0.25]], "relaxed_in": "r²SCAN", "starting_structure": "a calculated one from the Materials Project"}, "values": {"conductivity_W_per_m_K": null}, "ground_state": {"method": "r²SCAN", "program": "our DFT code", "energy_above_hull_meV_per_atom": 7, "magnetic_order": "antiferromagnetic"}, "notes_on_the_results": {"notes": ["No conductivity was calculated, since the Boltzmann equation needs every phonon to be real.", "There are imaginary modes at 4 of the 4 wavevectors that were calculated. The lowest calculated mode is 152i cm⁻¹ at Γ. It has 92% of its kinetic energy on Li, and moves the atoms mostly along c. Li moves furthest. So the crystal would distort at 0 K, unless zero-point motion prevents it. Heat can make such a structure stable, which harmonic phonons can't show.", "The remaining notes are on the crystal's structure and ground state.", "The crystal lies 7 meV per atom above another structure of this formula, one from the Materials Project in space group R3c.", "Without a U, the gap in r²SCAN of a compound with moments on an open d shell can be several times too narrow."]}, "run_times": {"this_property": ["Our DFT code, r²SCAN single point, 30 runs (spin-polarised): from 8 s (10 atoms, 8×8×8 k-mesh) to 77 s (20 atoms, 256 k-points) on 16 vCPUs, summing to 16 min.", "Our DFT code, PBEsol+U single point, 3 runs (10 atoms, spin-polarised): from 5 s (108 k-points) to 11 s (432 k-points) on 4 vCPUs, summing to 26 s.", "Our DFT code, PBEsol+U relaxation (10 atoms, 6×6×6 k-mesh, spin-polarised, 5 steps): 7 s on 16 vCPUs (AMD EPYC).", "Our DFT code, PBEsol+U single point with band energies, 2 runs (10 atoms, 432 k-points, spin-polarised): 10 s (bands at 98 k-points) and 13 s (bands at 248 k-points) on 16 vCPUs (AMD EPYC).", "Our DFT code, PBEsol+U single point with band energies (10 atoms, 432 k-points, bands at 60 k-points, spin-polarised): 12 s on 4 vCPUs (Intel Xeon).", "Our DFT code, PBEsol+U DFPT permittivity and Born charges with their ground state (10 atoms, 6×6×6 k-mesh, further k-points of its own for the field's response, spin-polarised): 31 s on 16 vCPUs (AMD EPYC).", "phonopy, phonon spectrum and thermal properties from given force constants (10 atoms): 3 s on 4 vCPUs (AMD EPYC).", "phonopy, phonon density of states from given force constants (10 atoms): 2 s on 4 vCPUs (AMD EPYC).", "Together these used 4.7 vCPU-hours."]}}